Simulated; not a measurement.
{"formula": "MgCu8In3", "space_group": "P3m1", "property": "Bader charges", "method": {"name": "r²SCAN, with Bader's analysis of the density", "program": "our DFT code", "known_error": "In our tests on over 100 crystals, our DFT code's and VASP's mean charges of an element differed by 0.01 e in the median, and by about 0.3 e at most, in perchlorates, where our DFT code's match a calculation with all the electrons."}, "notes": ["Sites are numbered by element in the order of the structure's list, and are given only where an element's atoms differ by 0.05 e or more.", "A Bader charge is not an oxidation state: in a salt it's usually smaller, and in an alloy it also counts how the atoms share the space.", "Our own script averages the atoms' charges, and gives any maximum of the density on a bond between two like atoms of a non-metal or metalloid to those atoms.", "Electrons between the atoms, as in an electride, count as an atom's unless the density has a maximum there."], "structure": {"cell": {"a": 5.037, "c": 7.864}, "sites": [["Mg", "1a", 0, 0, 0], ["Cu", "1b", "1/3", "2/3", 0.0592], ["Cu", "1b", "1/3", "2/3", 0.5589], ["Cu", "3d", 0.1636, 0.8364, 0.3084], ["Cu", "3d", 0.5018, 0.4982, 0.8092], ["In", "1a", 0, 0, 0.6247], ["In", "1c", "2/3", "1/3", 0.1137], ["In", "1c", "2/3", "1/3", 0.4968]], "relaxed_in": "r²SCAN", "starting_structure": "a calculated one from the Alexandria database"}, "values": {"mean_charges_e": {"Mg": 1.61, "Cu": -0.3, "In": 0.27}, "charges_of_unlike_sites_e": {"Cu1": -0.37, "Cu2": -0.2, "Cu3": -0.3, "Cu4": -0.32, "In1": 0.25, "In2": 0.15, "In3": 0.41}, "mean_basin_volumes_Å3": {"Mg": 5.8, "Cu": 13.9, "In": 18.6}}, "ground_state": {"method": "r²SCAN", "program": "our DFT code", "energy_above_hull_meV_per_atom": 7, "magnetic_order": "none"}, "run_times": {"this_property": ["Our DFT code, r²SCAN single point with Bader charges (12 atoms, 700 k-points): 2.1 min on 4 vCPUs (Intel Xeon)."]}}